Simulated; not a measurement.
{"formula": "C7H12ClCuN5O6", "space_group": "P-1", "property": "relaxed structure and formation energy", "method": {"name": "r²SCAN+rVV10", "program": "dft", "known_error": "On molecular and organic crystals with hydrogen in our tests, none with a Hubbard U, it put 14 formation energies 0.1 eV per atom below their measured enthalpies, and made volumes 5% too small, on average. Its competing phases and elements may have used any of our builds. Put on one zero, their energies agreed within 0.13 meV per atom in nine of ten, but about one magnetic run in fifty ended in another state."}, "notes": ["The hull is built from a list of measured and predicted phases of these elements, in the same method. Most of those were relaxed by a learned potential and then loosely by DFT, which in a few left the potential's cell as it was.", "In our tests the cohesive energies of 22 transition metals missed by 0.4 eV per atom on average, and a compound carries its elements' errors in proportion.", "The formation energy leaves out zero-point energy, which matters with so much hydrogen, and in our tests those of compounds rich in N–H bonds lay 0.06 to 0.19 eV per atom below their measured enthalpies.", "The cohesive energy is relative to free atoms, and not to free molecules.", "An organic compound can lie far above the hull and still keep, since its bonds change only over high barriers.", "The groups are judged by their atoms' distances, and leave out bonds to metals.", "A label such as C1 counts that element's sites, in the structure's order.", "The formation energy is relative to fcc Cu, graphite, O₂ molecules, N₂ molecules, H₂ molecules and Cl₂ molecules.", "Our list of phases has no other structure of this formula, so none was compared.", "r²SCAN binds monovalent Cu in oxides too weakly against divalent Cu and the metal, by about 0.1 eV for each Cu atom in our test against measurement. So it makes Cu₂O unstable against CuO and Cu, though the real one is stable. r²SCAN binds monovalent Cu in halides too weakly against divalent Cu and the metal, by 0.3 to 0.5 eV for each Cu atom in our tests against measurement. So it makes the real CuCl, CuBr and CuI unstable, and halides with less Cu too stable.", "Without a U, the gap in r²SCAN+rVV10 of a compound with moments on an open d shell can be several times too narrow.", "r²SCAN+rVV10 can choose the wrong magnetic order, or give one to a crystal that really has none."], "caution": "Some of these results are doubtful; see the notes after them.", "values": {"formation_energy_eV_per_atom": -0.502, "energy_above_hull_meV_per_atom": 198, "cohesive_energy_eV_per_atom": 4.52, "band_gap_eV": 1.48, "gap_is_direct": false, "least_direct_gap_eV": 1.71, "density_g_per_cm3": 2.0, "volume_Å3_per_atom": 9.38, "magnetic_order": "ferromagnetic", "kind_of_order_is_decided_in_this_method": false, "net_moment_μB_per_formula_unit": 1.0, "covalent_groups_of_non_metals_per_formula_unit": {"C7H8N5O4": 1, "H2O": 2}, "dimensions_of_bonding": 0, "is_polar": false, "nearest_neighbours_Å": {"O–H": 0.97, "N–H": 1.01, "C–H": 1.08, "C–O": 1.23, "O–N": 1.24, "C–N": 1.32, "Cu–N": 1.97, "Cu–Cl": 2.29}, "neighbours": {"Cu": "1 N at 1.97 Å, 4 O (2 at 1.98 to 2.00 and 2 at 2.37 to 2.60 Å) and 1 Cl at 2.29 Å [1 more O at 2.79 Å]", "C1": "2 O at 1.26 Å (126° apart) and 1 C at 1.53 Å", "C2": "2 N at 1.32 and 1.33 Å and 1 C at 1.44 Å", "C3": "1 N at 1.34 Å and 2 C at 1.44 and 1.45 Å", "C4": "2 H at 1.09 Å (109° apart), 1 N at 1.44 Å and 1 C at 1.53 Å (N–C–C 112°)", "C5": "3 N (1 at 1.32, 1 at 1.33 and 1 at 1.38 Å)", "C6": "1 O at 1.23 Å, 1 N at 1.39 Å and 1 C at 1.45 Å", "C7": "3 H (1 at 1.08 and 2 at 1.09 Å) and 1 N at 1.46 Å", "O1": "1 C at 1.26 Å and 1 Cu at 2.00 Å (C–O–Cu 128°)", "O2 and O4": "1 C at 1.23 to 1.26 Å and 1 Cu at 2.37 to 2.60 Å (C–O–Cu 106 to 113°)", "O3": "1 N at 1.24 Å", "O5": "2 H at 0.99 Å (110° apart) and 1 Cu at 1.98 Å", "O6": "2 H at 0.97 and 0.98 Å (105° apart)", "N1": "1 O at 1.24 Å, 1 C at 1.34 Å (O–N–C 121°) and 1 Cu at 1.97 Å", "N2": "2 C at 1.32 and 1.33 Å (119° apart)", "N3": "2 H at 1.01 and 1.02 Å (120° apart) and 1 C at 1.32 Å", "N4": "1 H at 1.02 Å and 2 C at 1.33 and 1.44 Å (C–N–C 121°)", "N5": "3 C (1 at 1.38, 1 at 1.39 and 1 at 1.46 Å)", "H1, H4, H9, H11 and H12": "1 C at 1.08 to 1.09 Å", "H2 and H8": "1 N at 1.01 to 1.02 Å, facing 1 O at 1.91 to 1.96 Å (N–H···O 124 to 142°)", "H3": "1 N at 1.02 Å, facing 1 Cl at 2.33 Å (N–H···Cl 161°)", "H5": "1 O at 0.98 Å, facing 1 O at 1.76 Å (O–H···O 158°)", "H6 and H10": "1 O at 0.99 Å, facing 1 O at 1.67 to 1.73 Å (O–H···O 153 to 173°)", "H7": "1 O at 0.97 Å, facing 1 Cl at 2.48 Å (O–H···Cl 137°)", "Cl": "1 Cu at 2.29 Å"}, "shortest_distances_of_other_pairs_Å": {"Cu–C": 2.87}, "lowest_mixture_of_other_formulas": [{"formula": "C3H3O3N3", "space_group": "C2/c", "share_of_atoms": 0.375, "formation_energy_eV_per_atom": -0.711, "structure_is_from": "the Materials Project"}, {"formula": "NH4HCO3", "space_group": "Pccn", "share_of_atoms": 0.312, "formation_energy_eV_per_atom": -0.965, "structure_is_from": "the Materials Project"}, {"formula": "NH4Cl", "space_group": "P-43m", "share_of_atoms": 0.188, "formation_energy_eV_per_atom": -0.706, "structure_is_from": "the Materials Project"}, {"formula": "C", "share_of_atoms": 0.094}, {"formula": "Cu", "share_of_atoms": 0.031}], "energy_above_that_mixture_meV_per_atom": 198}, "structure": {"cell": {"a": 6.747, "b": 9.129, "c": 11.068, "alpha": 107.41, "beta": 103.68, "gamma": 102.75}, "sites": [["Cu", "2i", 0.2031, 0.1609, 0.231], ["C", "2i", 0.0311, 0.1834, 0.9339], ["C", "2i", 0.0283, 0.687, 0.4408], ["C", "2i", 0.0749, 0.2463, 0.4657], ["C", "2i", 0.1769, 0.345, 0.9466], ["C", "2i", 0.2189, 0.2888, 0.728], ["C", "2i", 0.2567, 0.1935, 0.5107], ["C", "2i", 0.5047, 0.1673, 0.6993], ["O", "2i", -0.0033, 0.938, 0.1672], ["O", "2i", 0.0495, 0.815, 0.9742], ["O", "2i", 0.1313, 0.7269, 0.7137], ["O", "2i", 0.3503, 0.133, 0.4362], ["O", "2i", 0.3736, 0.0727, 0.1222], ["O", "2i", 0.3813, 0.7059, 0.9445], ["N", "2i", 0.024, 0.2346, 0.3378], ["N", "2i", 0.0475, 0.3318, 0.6876], ["N", "2i", 0.1953, 0.639, 0.4781], ["N", "2i", 0.3038, 0.3228, 0.8586], ["N", "2i", 0.3194, 0.214, 0.6451], ["H", "2i", 0.0757, 0.4173, 0.9225], ["H", "2i", 0.2604, 0.6546, 0.5752], ["H", "2i", 0.2589, 0.5855, 0.4088], ["H", "2i", 0.2823, 0.4079, 0.0501], ["H", "2i", 0.2419, 0.7252, 0.9333], ["H", "2i", 0.2644, -0.0192, 0.0445], ["H", "2i", 0.3651, 0.6244, 0.86], ["H", "2i", 0.4342, 0.2909, 0.8945], ["H", "2i", 0.3603, 0.7248, 0.2337], ["H", "2i", 0.4611, 0.1467, 0.0917], ["H", "2i", 0.463, 0.0878, 0.7522], ["H", "2i", 0.4499, 0.8973, 0.3837], ["Cl", "2i", 0.4278, 0.4193, 0.2977]], "relaxed_in": "r²SCAN+rVV10", "before_relaxation": {"source": "a measured one from the Crystallography Open Database", "space_group": "P-1", "cell": {"a": 6.981, "b": 9.146, "c": 11.251, "alpha": 107.36, "beta": 105.04, "gamma": 102.03}, "sites": [["Cu", "2i", 0.2022, 0.1679, 0.2318], ["C", "2i", 0.017, 0.1781, 0.9254], ["C", "2i", 0.0348, 0.6931, 0.4488], ["C", "2i", 0.0711, 0.2478, 0.462], ["C", "2i", 0.16, 0.3347, 0.9344], ["C", "2i", 0.2033, 0.278, 0.7194], ["C", "2i", 0.249, 0.1948, 0.5078], ["C", "2i", 0.4818, 0.155, 0.6923], ["O", "2i", 0.0063, 0.9474, 0.1695], ["O", "2i", 0.0637, 0.8138, 0.9869], ["O", "2i", 0.1289, 0.7209, 0.7161], ["O", "2i", 0.3455, 0.1413, 0.4377], ["O", "2i", 0.3678, 0.0818, 0.1278], ["O", "2i", 0.3916, 0.7031, 0.9465], ["N", "2i", 0.025, 0.2401, 0.3363], ["N", "2i", 0.0361, 0.3209, 0.6781], ["N", "2i", 0.1983, 0.6474, 0.4873], ["N", "2i", 0.2821, 0.3068, 0.8484], ["N", "2i", 0.3038, 0.2072, 0.6394], ["H", "2i", 0.0746, 0.402, 0.9099], ["H", "2i", 0.239, 0.66, 0.565], ["H", "2i", 0.246, 0.609, 0.427], ["H", "2i", 0.2554, 0.3948, 0.0272], ["H", "2i", 0.28, 0.718, 0.951], ["H", "2i", 0.286, 0.009, 0.068], ["H", "2i", 0.371, 0.631, 0.882], ["H", "2i", 0.392, 0.29, 0.878], ["H", "2i", 0.4002, 0.7504, 0.2452], ["H", "2i", 0.441, 0.142, 0.106], ["H", "2i", 0.4425, 0.0842, 0.7383], ["H", "2i", 0.4782, 0.9036, 0.3808], ["Cl", "2i", 0.4139, 0.4243, 0.2951]]}}, "measured": ["Measured at 120 K: a = 6.981 Å, b = 9.146 Å, c = 11.251 Å, α = 107.36°, β = 105.04° and γ = 102.03° (Cobo et al., Acta Crystallographica C, 2009; COD 2017149). The relaxed volume is 4.7% smaller. In the measured cell, the relaxed fractional coordinates put every atom but H within 0.18 Å of its measured place, and every H within 0.32 Å. A measured place of H is often rough, above all where it was found with X-rays, which hardly see H and put it too near the atom that it is bonded to."], "notes_on_the_results": {"notes": ["DFT reaches this structure both by itself and after a learned potential has taken the relaxation's first steps. No distortion of lower symmetry was looked for, except any that an order of spins or orbitals brings, so the crystal may be unstable against one.", "The lowest orders that were compared lie within 1 meV per magnetic atom of each other, so in this method the crystal would order only below about 10 K, if at all, unless other pairs of spins couple more strongly.", "The strongest bonds, judged by their lengths, form separate Cu₂C₁₄O₁₀N₁₀H₂₀Cl₂ and H₂O groups, and the shortest contact between those is O–H at 1.73 Å. Between atoms other than H it is Cu–O at 2.60 Å.", "The magnetic order is undecided, since the lowest states are too close to rank with confidence.", "The band gap runs from the top of the valence bands at a point near k = (0.28, 0.21, −0.01) in the majority spin to the bottom of the conduction bands at Γ in the other. The least direct gap within one spin lies at Γ. Here k is in the reciprocal axes of the conventional cell."]}, "run_times": {"relaxation_and_ground_state": ["The learned potential PET-MAD, first guess at the structure, which DFT may not use (64 atoms): 38 s on 4 vCPUs (Intel Xeon).", "r²SCAN+rVV10 single point, 24 runs: from 7 s (64 atoms, 12 k-points, spin-polarised, light settings) to 41 s (128 atoms, 6 k-points, spin-polarised, light settings) on 16 vCPUs, summing to 7.5 min.", "r²SCAN+rVV10 relaxation, 4 runs (64 atoms, spin-polarised): from 30 s (12 k-points, 14 steps) to 2.9 min (72 k-points, 2 steps) on 16 vCPUs, summing to 5.3 min.", "r²SCAN+rVV10 single point with band energies, 2 runs (64 atoms, 72 k-points, spin-polarised): 57 s (bands at 23 k-points) and 67 s (bands at 79 k-points) on 16 vCPUs (AMD EPYC).", "Together these used 4.0 vCPU-hours."]}}